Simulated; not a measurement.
{"formula": "La2ZnSnS5", "space_group": "Cmc2_1", "property": "Seebeck coefficient against doping and temperature", "of": {"carriers": "electrons"}, "method": {"name": "Boltzmann equation at a constant relaxation time, on r²SCAN's bands with spin–orbit coupling", "program": "The DFT code and BoltzTraP2 26.3.1", "known_error": "In our tests on 18 doped crystals with gaps under 1 eV in r²SCAN, it missed 76 measured coefficients by 24 μV/K in the median, and nine in ten by under 100. Our checks add no k-points between the lines that a note describes, so a value can occasionally be off by several times what they show, above all where many bands cross near an edge, as in a supercell."}, "notes": ["Each mass is that of one parabolic band with as many electrons and the same conductivity or Seebeck coefficient. Those are of the electrons alone, and count the undoped crystal's own among them.", "The values without an axis are for grains of all orientations side by side.", "While one sign of carrier conducts, the coefficient depends on how the relaxation time changes with energy, and not on its length. The second set of values has scattering in proportion to the density of states, which in doped crystals missed measurements by more, nearly always falling short, and sometimes had the wrong sign.", "The highest power factor is sought among the dopings of 10¹⁷ to 10²¹ per cm³ that give the coefficient the carriers' own sign, and leave the Fermi level within 0.5 eV of the gap.", "Doping only moves the Fermi level in the static crystal's bands, which is crude at 10²¹ per cm³. Phonon drag and polarons are left out, and whether the crystal can be so doped or so heated isn't calculated."], "caution": "Some of these results are doubtful; see the notes after them.", "structure": {"cell": {"a": 4.027, "b": 17.58, "c": 11.782}, "sites": [["La", "4a", 0, 0.1093, 0], ["La", "4a", 0, 0.1255, 0.38], ["Zn", "4a", 0, 0.4478, 0.2332], ["Sn", "4a", 0, 0.2056, 0.6729], ["S", "4a", 0, 0.0409, 0.6325], ["S", "4a", 0, 0.2869, 0.004], ["S", "4a", 0, 0.3255, 0.3396], ["S", "4a", 0, 0.3623, 0.6848], ["S", "4a", 0, 0.4937, 0.9102]], "relaxed_in": "r²SCAN", "starting_structure": "a calculated one from the Alexandria database"}, "values": {"net_doping_per_cm3": [1e+18, 1e+19, 1e+20, 1e+21], "seebeck_coefficient_microvolt_per_K": {"300 K": [-520, -323, -139, -26], "600 K": [-594, -402, -208, -50], "900 K": [-214, -422, -248, -72]}, "seebeck_coefficient_with_scattering_by_density_of_states_microvolt_per_K": {"300 K": [-483, -287, -108, -19], "600 K": [-559, -364, -174, -33], "900 K": [-364, -399, -215, -46]}, "seebeck_coefficient_by_axis_microvolt_per_K": {"a": {"300 K": [-517, -320, -138, -27], "600 K": [-598, -403, -211, -57], "900 K": [-374, -437, -254, -83]}, "b": {"300 K": [-509, -312, -123, 4], "600 K": [-559, -370, -173, -1], "900 K": [51, -354, -201, -18]}, "c": {"300 K": [null, null, -151, null], "600 K": [-607, -416, -222, null], "900 K": [null, -425, -257, null]}}, "conductivity_over_relaxation_time_1e18_per_ohm_m_s": {"300 K": [0.026, 0.26, 2.6, 22], "600 K": [0.026, 0.26, 2.5, 21], "900 K": [0.072, 0.25, 2.4, 20]}, "conductivity_over_relaxation_time_by_axis_1e18_per_ohm_m_s": {"a": {"300 K": [0.041, 0.41, 4.1, 36], "600 K": [0.041, 0.41, 4.0, 36], "900 K": [0.1, 0.41, 3.9, 35]}, "b": {"300 K": [0.015, 0.15, 1.5, 4.5], "600 K": [0.013, 0.13, 1.2, 4.3], "900 K": [0.041, 0.11, 0.95, 4.1]}, "c": {"300 K": [null, null, 2.3, null], "600 K": [0.024, 0.24, 2.4, null], "900 K": [0.076, 0.25, 2.4, null]}}, "undoped_seebeck_coefficient_microvolt_per_K": {"600 K": -25, "900 K": -55}, "undoped_seebeck_coefficient_with_scattering_by_density_of_states_microvolt_per_K": {"600 K": -277, "900 K": -272}, "undoped_seebeck_coefficient_by_axis_microvolt_per_K": {"a": {"600 K": -269, "900 K": -265}, "b": {"600 K": 227, "900 K": 221}, "c": {"600 K": null, "900 K": null}}, "undoped_conductivity_over_relaxation_time_1e18_per_ohm_m_s": {"600 K": 0.0029, "900 K": 0.066}, "undoped_conductivity_over_relaxation_time_by_axis_1e18_per_ohm_m_s": {"a": {"600 K": 0.0036, "900 K": 0.083}, "b": {"600 K": 0.0019, "900 K": 0.042}, "c": {"600 K": 0.0031, "900 K": 0.072}}, "undoped_carriers_of_each_sign_per_cm3": {"600 K": 6e+16, "900 K": 1.5e+18}, "fermi_level_above_the_conduction_band_bottom_eV": {"300 K": [-0.09, -0.03, 0.05, 0.3], "600 K": [-0.24, -0.12, 0.02, 0.3], "900 K": [-0.34, -0.22, -0.03, 0.29]}, "conductivity_mass_in_electron_masses": {"300 K": [1.1, 1.1, 1.1, 1.3], "600 K": [1.1, 1.1, 1.1, 1.3], "900 K": [1.1, 1.2, 1.2, 1.4]}, "seebeck_mass_in_electron_masses": {"300 K": [1.2, 1.2, 1.2, 0.86], "600 K": [1.1, 1.1, 1.1, 0.84], "900 K": [1.1, 1.1, 1.0, 0.82]}, "highest_power_factor_over_relaxation_time_1e10_W_per_m_K2_s": {"300 K": 5.1, "600 K": 12, "900 K": 18}, "doping_at_that_power_factor_per_cm3": {"300 K": 1e+20, "600 K": 2e+20, "900 K": 3e+20}, "seebeck_coefficient_at_that_power_factor_microvolt_per_K": {"300 K": -142, "600 K": -157, "900 K": -167}, "gap_of_these_bands_eV": 0.79}, "ground_state": {"method": "r²SCAN", "program": "dft", "energy_above_hull_meV_per_atom": 83, "magnetic_order": "none"}, "notes_on_the_results": {"notes": ["The undoped crystal's own electrons and holes change the coefficient by 10 μV/K or more up to 10¹⁹ per cm³ at 900 K, and the second set's often at heavier doping and lower temperature too. Those values hang on the gap, and on giving electrons and holes the same relaxation time. r²SCAN usually makes a gap too narrow. HSE06 gives these bands a gap of 1.09 eV.", "The bands have a gap of 0.79 eV, against a gap of 0.80 eV without spin–orbit coupling. r²SCAN puts empty f bands too low and filled ones too high, so these results would be unreliable if the narrow f bands of La lay near a band edge, which this calculation doesn't tell.", "Within 0.3 eV of their bottom, the conduction bands have minima at the zone-boundary point k = (0, 1, 0) (one valley) and at the zone-boundary point k = (0, 1, 0.5) (one valley, in one spin–orbit branch, 0.21 eV higher). Here k is in the reciprocal axes of the conventional cell. Valleys with a barrier of under 15 meV between them count as one. Where the coupling parts the spins, a valley that is named for a point may lie beside it. Where two bands cross, the interpolation can make the crossing look like a valley.", "The sums count the calculated bands' states within 1.2 eV of the band edges, with BoltzTraP2's limit on the Fermi function's argument (fd._FD_XMAX) set to 60. For the second set, our script finds the mean squared velocity at each energy in bins of 0.005 meV, on up to eight randomly shifted k-meshes.", "BoltzTraP2 interpolated the bands from 361 k-points that symmetry leaves distinct, and misses further points near the edges by about 1 meV. The crystal's lattice planes lie up to 11.8 Å apart, so each k-point near a band edge was put on a line of 12 across the zone, at right angles to those planes. As a check, the sums were repeated with lines of half as many, and with a Fourier series that is smoother from one line to the next, each time with other random shifts. That changes the given tables of Seebeck coefficients and conductivities by 5% or less, with a coefficient's size taken as at least 86 μV/K and at most 500. Any that it changes by over 5%, or doesn't give, is null, as is an axis's coefficient wherever its conductivity is. So is any mass or power factor that rests on one, or itself changes by over 10%, or whose best doping isn't settled.", "The undoped values hang on the gap, and the coefficient above all on the assumption that electrons and holes have the same relaxation time. At 600 K they hold only for a perfect crystal, since a real one's defects can outnumber so few carriers. At 300 K so few carriers cross the gap that they aren't given.", "The remaining notes are on the crystal's structure and ground state.", "At its size, the gap in r²SCAN is typically 20 to 40% too narrow, by our tests, and can be under half the real one."]}, "run_times": {"this_property": ["r²SCAN+SOC single point with band energies, 3 runs (18 atoms, 81 k-points): from 54 s (bands at 9 k-points) to 4.9 min (bands at 28 k-points) on 16 vCPUs (Intel Xeon), summing to 8.9 min.", "r²SCAN+SOC single point with band energies (18 atoms, 81 k-points, bands at 221 k-points): 5.9 min on 16 vCPUs (Intel Xeon).", "BoltzTraP2, band interpolation and Boltzmann transport, 3 runs (18 atoms, 20 bands): from 15 s (361 irreducible k-points) to 18 s (206 irreducible k-points) on 4 vCPUs (Intel Xeon), summing to 50 s.", "BoltzTraP2, band interpolation and search for valleys (18 atoms, 20 bands, 146 irreducible k-points): 2 s on 4 vCPUs (Intel Xeon).", "Together these used 4.0 vCPU-hours."]}}